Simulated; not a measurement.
{"formula": "PuB4O8", "space_group": "C2/c", "property": "relaxed structure and formation energy", "method": {"name": "r²SCAN", "program": "dft", "known_error": "On compounds of Pa to Cm in our tests, with or without rVV10, it missed over 50 measured formation enthalpies by 0.07 to 0.08 eV per atom and 147 volumes by 2.2% on average."}, "notes": ["A learned potential took the relaxation's first steps, and DFT finished it. No distortion of lower symmetry was looked for, except any that an order of spins or orbitals brings, so the crystal may be unstable against one.", "The values with spin–orbit coupling rest on a further run, with no atom moved and the spins started along c. All the others leave it out. With Pa to Cm we haven't tested the coupling's effect on the formation energy against measurement, and it can differ much between functionals and between programs.", "The hull is built from a list of measured and predicted phases of these elements, in the same method. Most of those were relaxed by a learned potential and then loosely by DFT, which in a few left the potential's cell as it was.", "In our tests the cohesive energies of Th to Cm missed by up to 1 eV per atom.", "The density takes Pu's mass number as 244.", "A label such as B1 counts that element's sites, in the structure's order.", "Our list of phases has no other structure of this formula, so none was compared.", "A partly filled 5f shell has several states in r²SCAN, and a calculation can end in one that is up to 0.1 eV per atom above the lowest, with another gap and another ranking of the magnetic orders.", "The moments on plutonium are the spins alone, without the orbital moment, which opposes the spin and is usually as large or larger. The real moments on plutonium, and their order, may be quite different, or they may vanish.", "Plutonium has no stable isotope, so this crystal is radioactive.", "r²SCAN can choose the wrong magnetic order, or give one to a crystal that really has none."], "caution": "Some of these results are doubtful; see the notes after them.", "values": {"formation_energy_eV_per_atom": -2.777, "energy_above_hull_meV_per_atom": 6, "cohesive_energy_eV_per_atom": 6.68, "band_gap_eV": 1.4, "gap_is_direct": false, "least_direct_gap_eV": 1.44, "density_g_per_cm3": 6.23, "volume_Å3_per_atom": 8.52, "magnetic_order": "ferromagnetic", "kind_of_order_is_decided_in_this_method": false, "net_moment_μB_per_formula_unit": 4.0, "formation_energy_with_spin_orbit_eV_per_atom": -2.786, "band_gap_with_spin_orbit_eV": 1.41, "dimensions_of_bonding": 3, "is_polar": false, "nearest_neighbours_Å": {"B–O": 1.44, "Pu–O": 2.28}, "neighbours": {"Pu": "8 O at 2.28 to 2.55 Å [2 more O at 3.12 Å]", "B1 and B2": "4 O at 1.44 to 1.53 Å", "O1": "1 B at 1.45 Å and 2 Pu at 2.28 and 2.31 Å", "O2 and O3": "2 B at 1.44 to 1.45 Å (121 to 132° apart) and 1 Pu at 2.43 to 2.55 Å", "O4": "3 B (1 at 1.49, 1 at 1.52 and 1 at 1.53 Å)"}, "shortest_distances_of_other_pairs_Å": {"Pu–Pu": 3.84}, "lowest_mixture_of_other_formulas": [{"formula": "B2O3", "space_group": "P3_121", "share_of_atoms": 0.769, "formation_energy_eV_per_atom": -2.544, "structure_is_from": "the Materials Project"}, {"formula": "PuO2", "space_group": "Fm-3m", "share_of_atoms": 0.231, "formation_energy_eV_per_atom": -3.581, "structure_is_from": "the Materials Project"}], "energy_above_that_mixture_meV_per_atom": 6}, "structure": {"cell": {"a": 15.813, "b": 4.228, "c": 7.257, "beta": 114.09}, "sites": [["Pu", "4e", 0, 0.1469, 0.25], ["B", "8f", 0.1399, 0.3121, 0.9963], ["B", "8f", 0.1947, 0.1971, 0.7039], ["O", "8f", 0.0516, 0.2265, 0.9975], ["O", "8f", 0.1314, 0.1936, 0.8018], ["O", "8f", 0.1539, 0.3511, 0.5107], ["O", "8f", 0.2166, 0.1441, 0.1688]], "relaxed_in": "r²SCAN", "before_relaxation": {"source": "a guess, made by putting other elements into another crystal's structure, and relaxing or resizing it with learned potentials", "space_group": "C2/c", "cell": {"a": 15.873, "b": 4.209, "c": 7.243, "beta": 114.1}, "sites": [["Pu", "4e", 0, 0.1578, 0.25], ["B", "8f", 0.1392, 0.3114, 0.9955], ["B", "8f", 0.1946, 0.1962, 0.7042], ["O", "8f", 0.051, 0.2259, 0.9959], ["O", "8f", 0.1313, 0.1923, 0.8016], ["O", "8f", 0.1536, 0.3499, 0.5105], ["O", "8f", 0.2166, 0.1446, 0.169]]}}, "notes_on_the_results": {"notes": ["Through its 8 O, Pu shares edges with 2 Pu and 2 B, and corners with 8 B. Through its 4 O, B1 shares an edge with 1 Pu, and corners with 2 Pu and 4 B (B–O–B 115 to 132°). Through its 4 O, B2 shares corners with 2 Pu and 6 B (B–O–B 115 to 132°).", "The formation energy is relative to distorted δ-Pu (not its usual form, antiferromagnetic in r²SCAN, unlike the real metal), α-rhombohedral B and O₂ molecules.", "The relaxed crystal is itself among the listed phases, one built by analogy with a form of ThB₄O₈.", "The magnetic order is undecided, since an order that lay near or below parallel spins in rougher runs has no final run on this structure.", "A distortion to a lower symmetry strains the crystal by up to 0.2% and shifts atoms by up to 0.03 Å, which is averaged out in the structure that is given. Before that averaging, Pu has 8 O at 2.27 to 2.57 Å.", "The band gap is indirect, from a point near k = (0.2, 0.06, −0.17) to the zone-boundary point k = (0.5, 0.5, −0.5). Both edges of the gap belong to the majority spin. The least direct gap within one spin lies at a point near k = (1.04, 0.22, −0.08). r²SCAN puts the filled 5f levels of plutonium too high and the empty ones too low, so the real gap may be much wider than r²SCAN's, as it was by 1.5 to 2 eV in our tests of three dioxides. Here k is in the reciprocal axes of the conventional cell."]}, "run_times": {"relaxation_and_ground_state": ["The learned potential PET-OMat, first guess at the structure, which DFT may not use (26 atoms): 9 s on 4 vCPUs (AMD EPYC).", "r²SCAN single point, 20 runs (spin-polarised): from 15 s (26 atoms, 48 k-points, light settings) to 11 min (52 atoms, 120 k-points) on 16 vCPUs (Intel Xeon), summing to 32 min.", "r²SCAN relaxation, 2 runs (spin-polarised, 7 steps): 86 s (26 atoms, 48 k-points) and 5.8 min (52 atoms, 3×3×3 k-mesh) on 16 vCPUs (Intel Xeon).", "r²SCAN single point with band energies, 4 runs (26 atoms, spin-polarised): from 39 s (36 k-points, bands at 21 k-points) to 4.1 min (210 k-points, bands at 75 k-points) on 16 vCPUs (Intel Xeon), summing to 10 min.", "r²SCAN+SOC single point with band energies (26 atoms, 36 k-points, bands at 21 k-points): 3.5 min on 16 vCPUs (Intel Xeon).", "Together these used 14 vCPU-hours."]}}